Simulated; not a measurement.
{"formula": "Cs2K3IrO6", "space_group": "C2/m", "property": "effective masses", "method": {"name": "r²SCAN without spin–orbit coupling or phonons, as the bare bands' conductivity masses, averaged over each edge's carriers at 300 K", "program": "The DFT code and BoltzTraP2 26.3.1"}, "notes": ["A carrier's mass is the harmonic mean over directions.", "The distance to the next band is the least at one k-point, among the states within 0.1 eV of the edge.", "The masses are averaged over magnetic domains.", "Spin–orbit coupling on its heavy atoms can change the masses markedly.", "The moments are held in their order, which a real crystal may have lost at 300 K. Another order, even of nearly the same energy, can halve or double a heavy mass.", "The remaining notes are on the crystal's structure and ground state.", "The magnetic orders were compared without spin–orbit coupling, which is strong on Ir, and can change which is lowest.", "r²SCAN can choose the wrong magnetic order, or give one to a crystal that really has none."], "caution": "Some of these results are doubtful; see the notes after them.", "structure": {"cell": {"a": 6.799, "b": 12.014, "c": 6.171, "beta": 112}, "sites": [["Cs", "4g", 0, 0.1695, 0], ["K", "2c", 0, 0, 0.5], ["K", "4h", 0, 0.3522, 0.5], ["Ir", "2b", 0, 0.5, 0], ["O", "4i", 0.3285, 0, 0.1833], ["O", "8j", 0.1793, 0.3867, 0.2013]], "relaxed_in": "r²SCAN", "starting_structure": "a calculated one from the Alexandria database"}, "values": {"electron_mass_mₑ": 16, "electron_masses_by_direction_mₑ": {"along b": 12, "at 12° from c": 13, "at 12° from the normal to the bc plane": 40}, "electron_density_of_states_mass_mₑ": 13, "effective_density_of_conduction_states_at_300_K_per_cm3": 1.1e+21, "distance_to_the_next_conduction_band_of_its_spin_eV": 0.33, "hole_mass_mₑ": 15, "hole_masses_by_direction_mₑ": {"along b": 12, "at 11° from [10−1]": 16, "at 17° from [101]": 18}, "hole_density_of_states_mass_mₑ": 11, "effective_density_of_valence_states_at_300_K_per_cm3": 8.8e+20, "distance_to_the_next_valence_band_of_its_spin_eV": 0.0}, "ground_state": {"method": "r²SCAN", "program": "dft", "energy_above_hull_meV_per_atom": 34, "magnetic_order": "antiferromagnetic"}, "notes_on_the_results": {"notes": ["The gap of these bands, 0.17 eV, is well under HSE06's, 1.29, but HSE06 can overstate the gaps of such compounds, so either may be the nearer.", "The real crystal may be a metal, without these band edges.", "The magnetic cell is twice as large as the crystal's primitive cell. That folds the bands, so the next band can be the same one, brought from another wavevector.", "The remaining notes are on the crystal's structure and ground state.", "In its magnetic order, a distortion strains the crystal by up to 0.5% and shifts atoms by up to 0.03 Å, which is averaged out in the structure that is given.", "Without a U, the gap in r²SCAN of a compound with moments on an open d shell can be several times too narrow."], "on_the_method": {"known_error": "We have no test on magnets or on bands as narrow as its electrons' and holes', whose masses depend strongly on the functional, and whose real carriers often hop as small polarons."}}, "run_times": {"this_property": ["r²SCAN single point with band energies, 6 runs (24 atoms, 240 k-points, spin-polarised): from 56 s (bands at 298 k-points) to 3.4 min (bands at 320 k-points) on 16 vCPUs, summing to 11 min.", "BoltzTraP2, band interpolation and Boltzmann transport (24 atoms, 8 bands, 336 irreducible k-points): 6 s on 4 vCPUs (AMD EPYC).", "Together these used 3.0 vCPU-hours."]}}